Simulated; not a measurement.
{"formula": "Sc2Bi", "space_group": "P4/nmm", "property": "orbital make-up of the electronic states", "method": {"name": "r²SCAN, with Löwdin's projections of the states", "program": "our DFT code", "known_error": "In our tests on 61 crystals, our DFT code and VASP agreed within 0.05 eV on a centre and 1 point on a share nine times in ten, but another choice of orbitals often changes a share by 10 to 60% of itself, and typically moves a centre by 0.1 eV, or by 0.3 for an early metal's d and 0.7 for a metal's p."}, "notes": ["Our DFT code projects the states on free atoms' orbitals, made orthogonal by Löwdin's method, and our own script averages over energy, so counts and shares are approximate.", "A shell's centre is the mean energy of the middle 80% of its filled states, over all its element's atoms, and its marks are the means around their 10% and 90% points. Its count includes its share of the bonds, so a formally empty shell has one too.", "Energies are from the Fermi level, and states are counted down to −17 eV. A shell may have gaps between its marks, so its centre is a mean and needn't be a level. Weight in a distant band can pull a mark far out, and the centre too.", "Densities of states are of both spins, and are converged to about 5%, except beside narrow peaks and in dips. Those at the Fermi level are averaged over about 0.1 eV, so beside a steep edge they take in its tail.", "The rest of the states lies in shells that aren't named, such as most elements' outer s, or in no orbital, as between the atoms. Most metals' empty p shells aren't projected on, so their neighbours' counts and shares take in part of that weight.", "The d shell of Sc is wide enough to take in part of the neighbours' states, so its weight in the filled states and at the Fermi level can be too high.", "These states are calculated without spin–orbit coupling, which would split Bi 6p.", "The remaining notes are on the crystal's structure and ground state.", "r²SCAN can give a metal moments that are too large, or that the real one lacks, and can choose the wrong order."], "caution": "The crystal's structure or ground state is in some doubt; see the notes after the results.", "structure": {"origin_choice": 2, "cell": {"a": 4.296, "c": 7.986}, "sites": [["Sc", "2a", 0.75, 0.25, 0], ["Sc", "2c", 0.25, 0.25, 0.3389], ["Bi", "2c", 0.25, 0.25, 0.7158]], "relaxed_in": "r²SCAN", "starting_structure": "a calculated one from the Open Quantum Materials Database"}, "values": {"filled_shells": {"Sc 3d": {"electrons_per_atom": 1.9, "centre_eV": -1.47, "lower_mark_eV": -4.6, "upper_mark_eV": -0.2}, "Bi 6s": {"electrons_per_atom": 1.6, "centre_eV": -11.68, "lower_mark_eV": -12.1, "upper_mark_eV": -10.6}, "Bi 6p": {"electrons_per_atom": 4.0, "centre_eV": -3.32, "lower_mark_eV": -4.7, "upper_mark_eV": -2.0}}, "states_at_the_fermi_level_per_eV_per_atom": 0.64, "mean_states_per_eV_per_atom_in_ranges_from_the_fermi_level": {"−1.5 to 0 eV": 0.67, "−0.3 to 0 eV": 0.6, "0 to 0.3 eV": 0.67, "0 to 1.5 eV": 1.07}, "shares_at_the_fermi_level_percent": {"Sc 3d": 90, "Bi 6p": 3, "the rest": 7}, "states_at_the_fermi_level_per_eV_per_atom_of_its_element": {"Sc 3d": 0.86, "Bi 6s": 0.004, "Bi 6p": 0.055}}, "ground_state": {"method": "r²SCAN", "program": "our DFT code", "energy_above_hull_meV_per_atom": 0, "magnetic_order": "ferromagnetic", "kind_of_order_is_decided_in_this_method": false}, "notes_on_the_results": {"notes": ["Within 1.5 eV of the Fermi level the density of states, per eV and atom and averaged over about 0.1 eV, is highest (1.66) at −0.85 eV. It stays above half of that from −1.03 to −0.68 eV. Within 1.5 eV of the Fermi level it is lowest (0.040) at −1.45 eV.", "The remaining notes are on the crystal's structure and ground state.", "The magnetic order is undecided, since the lowest states are too close to rank with confidence."]}, "run_times": {"this_property": ["Our DFT code, r²SCAN single point with density of states (6 atoms, 320 k-points, 2,025-point k-mesh for the density of states, spin-polarised): 25 s on 16 vCPUs (AMD EPYC)."]}}